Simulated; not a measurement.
{"formula": "SrBiBSe4", "space_group": "C2/m", "property": "band gap", "method": {"name": "HSE06, without phonons or spin–orbit coupling, but for the values that name the coupling", "program": "dft", "known_error": "In our tests on 56 compounds of Tl, Pb or Bi, HSE06 without spin–orbit coupling missed the measured gap by 0.5 eV on average, and was usually too wide."}, "notes": ["HSE06's band edges were sought on its k-mesh, at points where the ground state's bands lie at or near their edges, and where its own levels pointed to a narrower gap. So a place that symmetry doesn't fix is usually taken from those bands, and is only rough.", "The change that spin–orbit coupling makes to the gap is from HSE06 made self-consistent with it.", "In our tests on 16 gaps under 4 eV, HSE06 with the coupling was 0.2 eV narrower than measured on average, and it can be 1 eV narrower in an ionic crystal.", "Coordinates of k are in the reciprocal axes of the conventional cell."], "structure": {"cell": {"a": 14.789, "b": 6.506, "c": 7.925, "beta": 102.87}, "sites": [["Sr", "4i", 0.1856, 0, 0.1725], ["Bi", "4i", 0.4595, 0, 0.2438], ["B", "4i", 0.1053, 0, 0.6549], ["Se", "4i", 0.03, 0, 0.8238], ["Se", "4i", 0.3375, 0, 0.9397], ["Se", "8j", 0.1428, 0.2561, 0.5686]], "relaxed_in": "r²SCAN+rVV10", "starting_structure": "a calculated one from the Open Quantum Materials Database"}, "values": {"band_gap_eV": 1.72, "gap_type": "indirect", "valence_top_at": "zone-boundary point k = (1, 0, 0)", "conduction_bottom_at": "near k = (0.63, 0.49, −0.34)", "least_direct_gap_eV": 1.93, "least_direct_gap_at": "zone-boundary point k = (1, 0, 0)", "band_gap_with_spin_orbit_eV": 1.45, "least_direct_gap_with_spin_orbit_eV": 1.71}, "ground_state": {"method": "r²SCAN+rVV10", "program": "dft", "energy_above_hull_meV_per_atom": 61, "band_gap_eV": 1.39, "band_gap_with_spin_orbit_eV": 1.13, "magnetic_order": "none"}, "run_times": {"this_property": ["HSE06 single point with band energies, 2 runs (14 atoms): 17 s (15 k-points, bands at 3 k-points) and 47 s (48 k-points, bands at 5 k-points) on 16 vCPUs (AMD EPYC).", "HSE06+SOC single point with band energies (14 atoms, 15 k-points, bands at 3 k-points): 76 s on 32 vCPUs (AMD EPYC).", "Together these used 58 vCPU-minutes."]}}